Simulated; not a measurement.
{"material": "amorphous SiO₂/largely crystalline HfO₂ with an oxide layer of 75% Dy and 25% Al", "family": "dipole layers between amorphous silica and largely crystalline hafnia", "design": {"dopant": "Dy", "codopant": "Al", "share": 25}, "added_cations_1e14_per_cm2": {"Al": 1.81, "Dy": 5.44}, "method": "Learned potentials made this structure. NEP89 quenched the two films, and PET-MAD relaxed them, and then, with every mass set to 25 u, melted the middle of the stack at 5000 K, held it at 3200 K for 4.5 ps, cooled it to 1400 K in 9 ps and then to 100 K, and relaxed it. r²SCAN in our DFT code at 500 eV (PAW, Γ point, dipole correction) then relaxed it for up to 12 steps, towards 0.12 eV/Å. Atoms tagged 0 stayed where the potentials put them, and those tagged 2 moved as one body. The undoped stacks' and crystalline oxides' values were calculated beforehand in our DFT code, with the same PAW files. A threshold shift is the vacuum step of a blank, which is the same stack with a layer of HfO₂, less this stack's. The learned potential is poor for open 4f shells, so it melted Y in place of Dy, and only the DFT relaxation tells the two apart. There Dy is trivalent, with its 4f electrons held in the core, so their levels are left out of the gap.", "check_against_measurements": "This method missed its check: for six elements, differences between mean shifts were 0.32 V off, where 0.25 was allowed and predicting no change gives 0.44. That supports a large change's direction, and not its size. The other quantities are unchecked. Measured with Al alone, in other stacks: +40 mV for each 10¹⁴/cm² (Suarez-Segovia et al., IEEE Electron Device Letters), and +0.12 V for 0.56 nm of its oxide (Zheng et al., IEEE Transactions on Electron Devices, 2022). Measured with Dy alone, in other stacks: about −0.25 V from a 1 nm cap, of which an unknown share reached the interface (Van Elshocht et al., Journal of Vacuum Science and Technology B 27, 209, 2009).", "limits": "There is no silicon channel, gate metal or fixed charge, and the layer was put at the interface by hand. The potentials have no explicit long-range electrostatics. PET-MAD's energies favour large dipoles more than r²SCAN's do, so it probably exaggerates differences between layers. The slab's free faces can set its gap. The melt's height is fixed by an assumed volume for each oxide, which the added thickness mostly repeats.", "note": "This is one small glass. Its step scatters from glass to glass by 0.6 to 1.2 V, depending on the layer, so only the mean of many is a prediction. A state's shares are as our DFT code divides it among the atoms, and another division would give other shares.", "caution": "Some of these results are doubtful; see the notes after them.", "zero_of_the_shifts": "The blank only adds HfO₂ to HfO₂, which should shift nothing, yet its vacuum step lies 0.26 ± 0.05 V from that of the stack with no layer, for an unknown cause. So the zero of these shifts is unsure by about that much, and those from the blank were mostly more negative than the measured ones.", "threshold_shift_of_all_cells_V": {"mean": -0.287, "standard_error": 0.082, "cells": 128, "mean_from_the_stack_with_no_layer": -0.023}, "r2SCAN": {"vacuum_step_hafnia_less_silica_eV": -1.207, "slab_gap_eV": 4.313, "highest_filled_state_shares": {"O": 0.95, "Si": 0.03, "Hf": 0.0, "Dy": 0.01, "Al": 0.0}, "lowest_empty_state_shares": {"O": 0.4, "Si": 0.0, "Hf": 0.6, "Dy": 0.0, "Al": 0.0}, "threshold_shift_V": 0.241, "largest_force_left_eV_per_angstrom": 0.101, "dopants": {"Al": {"effective_coordination_number": 4.74, "oxygen_bond_angstrom": 1.837, "share_of_its_oxygens_on_Si": 0.33, "share_of_its_oxygens_on_Hf": 0.67}, "Dy": {"effective_coordination_number": 5.12, "oxygen_bond_angstrom": 2.232, "share_of_its_oxygens_on_Si": 0.43, "share_of_its_oxygens_on_Hf": 0.57}}, "Si_O_Si_bridges": 42, "oxygens_on_one_Si": 12, "O_O_bonds": 0}, "HSE06_on_that_structure": {"vacuum_step_hafnia_less_silica_eV": -1.335, "slab_gap_eV": 5.37}, "structure_from_the_learned_potentials": {"cell_angstrom": [10.5, 10.5, 29.0], "elements": "O Si Si Si O O O Si O O O O O O O Si O O Si Si O O Si O O Si O O Si O Si O Si O Si O O O Si O O O O O Si Si O O O Si O O O O Si O O Si O O O O O Si O Si O Si Si Si O O O O Hf O O O Hf Hf O Hf O Hf Hf O O Hf O O O O Hf O O O O Hf Hf O O O Hf O O Hf O O O O Hf O Hf Hf O O Hf Hf Hf O O O O O O O O O Hf O O Hf Hf Hf Hf O O O O Hf O O O O O O O O O Dy Dy Al Dy O Dy O O O O O Dy Al O Dy", "tags": "00010101100101010011101101110001011110000001000010010101011110101100010112121211111222221212111212222222112122211212121121221211112122121122211111111111111111111111", "positions_angstrom": [[7.743, 0.365, 5.634], [9.655, 6.299, 8.252], [7.18, 1.645, 6.509], [9.526, 5.879, 11.346], [1.966, 5.513, 5.836], [2.69, 3.767, 9.82], [10.245, 7.582, 7.467], [2.144, 9.22, 10.403], [3.449, 9.73, 11.187], [6.762, 8.245, 5.439], [7.498, 1.3, 8.087], [9.36, 1.294, 10.127], [8.402, 5.485, 7.602], [4.765, 5.651, 14.443], [0.429, 5.288, 8.174], [8.043, 1.014, 11.034], [3.124, 0.401, 6.86], [3.268, 7.054, 7.598], [1.412, 7.827, 14.494], [2.523, 2.933, 11.227], [5.487, 7.101, 12.304], [9.973, 4.476, 5.882], [4.906, 6.038, 11.227], [3.356, 5.767, 11.571], [5.882, 6.712, 7.427], [7.098, 3.825, 11.777], [5.718, 8.203, 14.768], [7.264, 10.312, 10.22], [1.796, 0.036, 7.73], [5.55, 1.588, 6.309], [4.544, 6.226, 8.185], [0.681, 8.994, 13.729], [3.195, 3.532, 8.277], [9.308, 6.552, 9.838], [3.738, 0.496, 12.227], [3.694, 1.811, 11.239], [7.127, 2.365, 11.052], [1.057, 1.199, 8.625], [6.973, 10.341, 8.636], [4.412, 6.795, 5.3], [4.245, 4.676, 7.802], [9.366, 8.758, 5.448], [4.045, 2.17, 8.385], [2.434, 3.635, 12.652], [7.913, 9.271, 6.028], [8.308, 4.665, 6.205], [7.144, 5.593, 5.401], [2.264, 9.379, 8.776], [2.561, 0.601, 13.301], [2.872, 6.86, 6.02], [5.365, 10.351, 8.278], [4.864, 6.584, 9.715], [7.734, 9.245, 7.677], [1.777, 7.732, 10.876], [6.051, 6.814, 5.815], [1.033, 2.181, 11.145], [7.751, 3.126, 6.179], [5.76, 6.876, 13.906], [2.653, 8.157, 15.512], [1.917, 6.628, 13.431], [0.629, 5.464, 11.374], [1.903, 3.441, 7.265], [8.494, 4.595, 11.454], [0.908, 4.65, 6.742], [0.831, 10.175, 10.806], [1.889, 6.399, 11.79], [0.64, 10.018, 6.759], [0.274, 8.526, 6.268], [4.538, 0.976, 7.427], [0.435, 1.114, 10.097], [1.712, 7.989, 5.63], [8.449, 0.666, 12.563], [3.346, 0.73, 16.542], [2.13, 5.829, 21.879], [9.931, 2.321, 19.501], [10.103, 2.334, 21.672], [6.029, 0.541, 19.905], [2.131, 9.33, 21.882], [4.593, 2.434, 19.609], [7.326, 7.684, 17.865], [0.371, 7.074, 15.496], [10.03, 5.858, 19.601], [0.784, 9.574, 17.776], [3.596, 9.328, 23.279], [6.261, 0.585, 22.177], [7.376, 2.336, 21.88], [4.848, 5.834, 21.695], [6.261, 7.583, 22.178], [10.386, 1.578, 14.976], [4.891, 0.582, 23.652], [6.264, 5.839, 18.136], [7.707, 4.085, 23.696], [4.703, 9.453, 19.561], [3.476, 4.104, 19.949], [0.838, 2.305, 17.982], [7.373, 9.335, 21.882], [5.567, 7.611, 20.0], [3.596, 2.328, 23.279], [8.853, 2.334, 23.26], [10.146, 7.584, 23.627], [7.705, 0.586, 23.695], [10.102, 5.833, 21.672], [3.595, 5.828, 23.277], [4.848, 9.334, 21.696], [0.775, 7.517, 19.958], [2.078, 0.507, 18.148], [2.448, 7.578, 23.696], [5.884, 9.295, 17.882], [2.448, 4.079, 23.695], [4.892, 7.58, 23.652], [1.017, 0.579, 22.16], [8.622, 7.29, 19.316], [4.78, 5.727, 19.547], [1.016, 4.078, 22.157], [3.296, 9.032, 18.201], [2.448, 0.578, 23.7], [7.2, 3.966, 18.052], [8.853, 5.832, 23.26], [2.112, 4.216, 18.309], [5.945, 2.326, 18.004], [10.147, 4.08, 23.628], [8.618, 0.807, 19.633], [10.144, 0.583, 23.628], [4.892, 4.082, 23.653], [8.677, 2.315, 17.554], [4.849, 2.335, 21.696], [6.032, 4.037, 19.972], [8.807, 4.197, 19.293], [7.289, 0.603, 18.102], [8.373, 9.482, 17.766], [2.131, 2.327, 21.881], [9.096, 6.273, 14.7], [1.016, 7.58, 22.157], [8.852, 9.333, 23.26], [10.308, 3.017, 16.164], [7.375, 5.834, 21.88], [0.795, 4.05, 20.017], [0.577, 5.617, 17.95], [7.706, 7.583, 23.694], [6.261, 4.084, 22.178], [10.102, 9.333, 21.672], [6.031, 0.77, 16.026], [3.481, 0.696, 19.628], [0.774, 0.686, 19.986], [9.33, 6.737, 12.7], [6.814, 3.423, 13.354], [5.174, 0.368, 12.944], [5.809, 4.686, 11.278], [7.085, 4.103, 16.148], [2.93, 4.426, 14.488], [6.711, 1.252, 13.958], [6.108, 4.392, 14.747], [4.455, 9.411, 16.034], [1.675, 3.942, 16.189], [9.871, 9.371, 19.443], [9.617, 4.459, 15.02], [7.098, 5.947, 14.107], [3.578, 2.829, 17.829], [4.747, 3.147, 15.15], [8.219, 7.014, 16.341], [0.451, 0.496, 13.223], [4.65, 2.017, 16.517], [3.258, 5.978, 18.217], [1.68, 7.548, 17.523]]}, "structure_after_r2SCAN": {"cell_angstrom": [10.5, 10.5, 29.0], "elements": "O Si Si Si O O O Si O O O O O O O Si O O Si Si O O Si O O Si O O Si O Si O Si O Si O O O Si O O O O O Si Si O O O Si O O O O Si O O Si O O O O O Si O Si O Si Si Si O O O O Hf O O O Hf Hf O Hf O Hf Hf O O Hf O O O O Hf O O O O Hf Hf O O O Hf O O Hf O O O O Hf O Hf Hf O O Hf Hf Hf O O O O O O O O O Hf O O Hf Hf Hf Hf O O O O Hf O O O O O O O O O Dy Dy Al Dy O Dy O O O O O Dy Al O Dy", "tags": "00010101100101010011101101110001011110000001000010010101011110101100010112121211111222221212111212222222112122211212121121221211112122121122211111111111111111111111", "positions_angstrom": [[7.743, 0.365, 5.634], [9.655, 6.299, 8.252], [7.18, 1.645, 6.509], [9.511, 5.893, 11.267], [1.966, 5.513, 5.836], [2.672, 3.744, 9.812], [10.245, 7.582, 7.467], [2.07, 9.207, 10.388], [3.333, 9.716, 11.241], [6.762, 8.245, 5.439], [7.498, 1.3, 8.087], [9.335, 1.357, 10.086], [8.402, 5.485, 7.602], [4.714, 5.782, 14.363], [0.429, 5.288, 8.174], [8.007, 1.078, 10.969], [3.124, 0.401, 6.86], [3.268, 7.054, 7.598], [1.319, 7.899, 14.274], [2.502, 2.908, 11.211], [5.37, 7.245, 12.244], [9.973, 4.476, 5.882], [4.869, 6.125, 11.189], [3.336, 5.753, 11.515], [5.882, 6.712, 7.427], [7.073, 3.889, 11.647], [5.718, 8.268, 14.784], [7.26, 10.324, 10.218], [1.796, 0.036, 7.73], [5.55, 1.588, 6.309], [4.544, 6.226, 8.185], [0.609, 9.027, 13.444], [3.195, 3.532, 8.277], [9.285, 6.608, 9.801], [3.644, 0.481, 12.265], [3.685, 1.795, 11.27], [7.064, 2.415, 10.932], [1.057, 1.199, 8.625], [6.973, 10.341, 8.636], [4.412, 6.795, 5.3], [4.245, 4.676, 7.802], [9.366, 8.758, 5.448], [4.045, 2.17, 8.385], [2.366, 3.658, 12.599], [7.913, 9.271, 6.028], [8.308, 4.665, 6.205], [7.144, 5.593, 5.401], [2.264, 9.379, 8.776], [2.464, 0.645, 13.326], [2.872, 6.86, 6.02], [5.365, 10.351, 8.278], [4.823, 6.68, 9.689], [7.734, 9.245, 7.677], [1.73, 7.691, 10.764], [6.051, 6.814, 5.815], [1.027, 2.127, 11.144], [7.751, 3.126, 6.179], [5.702, 7.0, 13.832], [2.541, 8.297, 15.278], [1.861, 6.648, 13.304], [0.594, 5.427, 11.285], [1.903, 3.441, 7.265], [8.494, 4.599, 11.342], [0.908, 4.65, 6.742], [0.735, 10.143, 10.742], [1.851, 6.367, 11.678], [0.64, 10.018, 6.759], [0.274, 8.526, 6.268], [4.538, 0.976, 7.427], [0.399, 1.104, 10.068], [1.712, 7.989, 5.63], [8.384, 0.763, 12.507], [3.224, 0.956, 16.356], [1.897, 6.01, 21.576], [9.737, 2.477, 19.219], [9.87, 2.515, 21.37], [5.819, 0.71, 19.622], [1.898, 9.511, 21.579], [4.38, 2.636, 19.322], [7.105, 7.839, 17.544], [0.269, 7.188, 15.291], [9.799, 6.036, 19.305], [0.546, 9.732, 17.471], [3.364, 9.509, 22.977], [6.028, 0.766, 21.875], [7.143, 2.517, 21.578], [4.615, 6.015, 21.393], [6.028, 7.764, 21.875], [10.204, 1.586, 14.879], [4.658, 0.763, 23.35], [6.039, 5.998, 17.831], [7.474, 4.266, 23.394], [4.49, 9.641, 19.268], [3.25, 4.283, 19.696], [0.7, 2.474, 17.737], [7.14, 9.516, 21.58], [5.347, 7.787, 19.696], [3.363, 2.509, 22.977], [8.62, 2.514, 22.958], [9.912, 7.765, 23.324], [7.472, 0.767, 23.392], [9.869, 6.014, 21.37], [3.362, 6.009, 22.975], [4.615, 9.515, 21.394], [0.55, 7.693, 19.642], [1.859, 0.631, 17.886], [2.215, 7.759, 23.393], [5.651, 9.473, 17.596], [2.216, 4.26, 23.393], [4.659, 7.761, 23.35], [0.784, 0.76, 21.858], [8.38, 7.464, 19.024], [4.566, 5.909, 19.249], [0.783, 4.259, 21.855], [3.055, 9.231, 17.938], [2.215, 0.759, 23.398], [7.02, 4.15, 17.825], [8.62, 6.013, 22.957], [1.907, 4.402, 18.045], [5.789, 2.501, 17.758], [9.914, 4.261, 23.326], [8.421, 0.959, 19.356], [9.911, 0.764, 23.325], [4.659, 4.263, 23.351], [8.542, 2.487, 17.321], [4.616, 2.516, 21.394], [5.814, 4.229, 19.691], [8.594, 4.36, 19.074], [7.076, 0.749, 17.832], [8.146, 9.633, 17.46], [1.898, 2.508, 21.579], [9.016, 6.332, 14.531], [0.783, 7.76, 21.855], [8.619, 9.514, 22.958], [10.138, 3.123, 15.938], [7.142, 6.015, 21.578], [0.577, 4.228, 19.73], [0.356, 5.774, 17.666], [7.473, 7.764, 23.392], [6.028, 4.265, 21.876], [9.868, 9.514, 21.37], [5.933, 0.939, 15.849], [3.279, 0.907, 19.334], [0.565, 0.829, 19.686], [9.303, 6.8, 12.567], [6.774, 3.498, 13.208], [5.046, 0.283, 13.042], [5.812, 4.8, 11.185], [7.041, 4.244, 15.92], [2.861, 4.57, 14.371], [6.627, 1.367, 13.836], [6.043, 4.504, 14.546], [4.273, 9.624, 15.728], [1.496, 4.083, 15.951], [9.635, 9.522, 19.139], [9.529, 4.504, 14.682], [7.033, 6.05, 13.892], [3.492, 3.158, 17.515], [4.688, 3.257, 14.886], [8.142, 7.058, 16.172], [0.346, 0.564, 13.132], [4.532, 2.211, 16.302], [3.04, 6.174, 17.947], [1.478, 7.713, 17.282]]}, "notes_on_the_results": {"known_limit": "Where our DFT code holds a lanthanide's 4f shell in the core, it uses pslibrary's PAW files with an added f projector. That projector was set by agreement with VASP, so a repeat in VASP isn't wholly independent. "}, "run_times": ["melt and quench of 2 cells with the learned potential PET-MAD, 64 runs (164 atoms): 2,226 to 5,604 s each on 4 vCPUs (AMD EPYC, Intel Xeon).", "r²SCAN relaxation in our DFT code, 128 runs (164 atoms): 126 to 999 s each on 16 vCPUs (AMD EPYC, Intel Xeon).", "HSE06 single point in our DFT code, 4 runs (164 atoms): 630 to 1,630 s each on 16 vCPUs (AMD EPYC, Intel Xeon)."]}